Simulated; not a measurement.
{"formula": "MgInCr4Se8", "space_group": "F-43m", "property": "surface energy and work function", "of": {"face": "(1 1 0)", "terminations": ["half a plane of Se, with Cr at 0.14 Å, Cr at 0.22 Å, 2 Se at 0.38 Å and MgInCr2Se4 at 2.09 Å beneath it as cut", "half a plane of Se, with MgInCr2Se4 at 1.69 Å, 2 Se at 3.40 Å and Cr at 3.56 Å beneath it as cut"]}, "method": {"name": "r²SCAN on a slab", "program": "dft", "known_error": "In our r²SCAN tests on four faces of Fe and Ni, work functions were 0.25 to 1.0 eV too low, and Fe's mean surface energy matched measurement; other magnets' are untested."}, "notes": ["The slab was started in the crystal's magnetic order, and no other was tried at the face.", "The surface stress is rough: in our test on one face of a metal, it went from 0.8 to 1.9 N/m with the mesh and the thickness.", "The moments are sizes, for each element's outermost atoms, however deep those lie. Each is within a sphere whose radius is about 0.4 of its atom's shortest bond, so a change in that bond at the face changes the value by that alone.", "The cut leaves half of one plane on each side, and a face that ends in a whole plane can have very different values.", "The cut breaks 8.5 Cr–Se (2.55 to 2.59 Å), 2.4 In–Se (2.62 Å) and 1.2 Mg–Se (2.56 Å) bonds per nm², for the two new faces together.", "The slab's two sides differ, so its energy and stress are their means, and any pair of numbers is in the order of the terminations.", "The slab is bare and stoichiometric. A learned potential (PET-OMat) chose its cut and starting positions, from which r²SCAN relaxed it, with its middle held. A reconstruction may have been missed, and no other thickness was tried.", "The remaining notes are on the crystal's structure and ground state.", "Without a U, r²SCAN can turn an insulating sulfide or selenide with moments into a metal, as r²SCAN did GaV₄S₈ in our tests, though most such metals had no gap in HSE06 either.", "r²SCAN can give a metal moments that are too large, or that the real one lacks, and can choose the wrong order."], "caution": "Some of these results are doubtful; see the notes after them.", "values": {"mean_surface_energy_J_per_m2": 0.7, "work_function_eV": [5.02, 5.15], "mean_tensile_surface_stress_averaged_over_directions_N_per_m": 0.5, "outer_atoms_move_out_from_slab_middle_A": [{"Se": 0.1}, {"Se": -0.15}], "moment_within_spheres_of_topmost_atoms_μB": [{"Cr": 2.87}, {"Cr": 2.96}], "their_moment_within_spheres_in_the_crystal_μB": [{"Cr": 3.1}, {"Cr": 3.1}]}, "structure": {"cell": {"a": 10.819}, "sites": [["Mg", "4a", 0, 0, 0], ["In", "4c", 0.25, 0.25, 0.25], ["Cr", "16e", 0.6277, 0.6277, 0.6277], ["Se", "16e", 0.3897, 0.3897, 0.3897], ["Se", "16e", 0.8633, 0.8633, 0.8633]], "relaxed_in": "r²SCAN", "starting_structure": "a guess, made by putting other elements into another crystal's structure, and relaxing or resizing it with learned potentials", "slab": {"atoms": 84, "thickness_A": 11.5, "surface_cell": {"a": 10.82, "b": 15.3, "gamma": 90.0}}}, "ground_state": {"method": "r²SCAN", "program": "dft", "energy_above_hull_meV_per_atom": 12, "magnetic_order": "ferromagnetic"}, "notes_on_the_results": {"notes": ["Relaxing moves In atoms by up to 1.1 Å, so the values are of a face that has rearranged, and may no longer end as it was cut.", "Another cut of this face gives 0.69 J/m², as the mean of its two sides.", "The remaining notes are on the crystal's structure and ground state.", "The ground state's Fermi level lies about 0.8 eV above a gap of about 0.6 eV, with 1 electron between them for every 14 atoms."]}, "run_times": {"this_property": ["The learned potential PET-OMat, first guess at the structure, which DFT may not use (14 atoms): 7 s on 4 vCPUs (AMD EPYC).", "The learned potential PET-OMat, screening and relaxations of candidate slabs, 3 runs (at most 96 atoms): from 88 s (1 face) to 4.0 min (7 faces) on 16 vCPUs, summing to 7.6 min.", "r²SCAN relaxation in a fixed cell, 6 runs (spin-polarised, cell with vacuum): from 67 s (28 atoms, 25 k-points, 5 steps) to 7.9 min (84 atoms, 12 k-points, 7 steps) on 16 vCPUs, summing to 18 min.", "r²SCAN single point, 11 runs (spin-polarised): from 48 s (28 atoms, 64 k-points, cell with vacuum) to 4.8 min (28 atoms, 384 k-points) on 16 vCPUs (AMD EPYC), summing to 31 min.", "r²SCAN single point with band energies (56 atoms, 32 k-points, bands at 14 k-points, spin-polarised, cell with vacuum): 4.4 min on 16 vCPUs (AMD EPYC).", "Together these used 16 vCPU-hours.", "These runs were for 6 cuts of its faces together."]}}